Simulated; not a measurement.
{"formula": "LaCoS3", "space_group": "Pnma", "property": "spin–orbit splittings at the band edges", "method": {"name": "r²SCAN with spin–orbit coupling", "program": "dft", "known_error": "In our tests on 11 semiconductors with no atom heavier than tellurium, r²SCAN's split-off energies were typically 5% under the measured ones (in Carrier and Wei, arXiv:cond-mat/0403409), while its gaps are usually too narrow, and its spin splittings have had only one test against measurement (Sakano et al., arXiv:1205.3005)."}, "notes": ["The bands, and so the gap, were made self-consistent with spin–orbit coupling, with no atom moved.", "The crystal has an inversion, which with time reversal keeps every level twofold, so no band's spins are split.", "Coordinates of k are in the reciprocal axes of the conventional cell."], "caution": "The crystal's structure or ground state is in some doubt; see the notes after the results.", "structure": {"cell": {"a": 7.717, "b": 3.703, "c": 13.017}, "sites": [["La", "4c", 0.0943, 0.25, 0.17], ["Co", "4c", 0.3383, 0.25, 0.9506], ["S", "4c", 0.1972, 0.25, 0.7939], ["S", "4c", 0.3297, 0.25, 0.5011], ["S", "4c", 0.4941, 0.25, 0.0951]], "relaxed_in": "r²SCAN", "starting_structure": "a calculated one from the Alexandria database"}, "values": {"r²SCAN_gap_without_the_coupling_eV": 0.36, "r²SCAN_gap_with_the_coupling_eV": 0.35, "valence_top_at": "Γ", "conduction_bottom_at": "near k = (0, 0.31, 0.46)", "valence_spin_splitting_meV": 0, "valence_spin_splitting_coefficient_α_eV_Å": 0, "conduction_spin_splitting_meV": 0, "conduction_spin_splitting_coefficient_α_eV_Å": 0}, "ground_state": {"method": "r²SCAN", "program": "dft", "energy_above_hull_meV_per_atom": 71, "magnetic_order": "none"}, "notes_on_the_results": {"notes": ["Without the coupling, neither edge is a threefold level that lies clear of the other bands, so no split-off energy is given.", "The remaining notes are on the crystal's structure and ground state.", "In r²SCAN, a gap as narrow as this crystal's is often half the real one, or less."]}, "run_times": {"this_property": ["r²SCAN+SOC single point with band energies (20 atoms, 42 k-points, with a search for the band edges over many further k-points): 47 s on 16 vCPUs (AMD EPYC)."]}}